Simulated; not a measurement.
{"formula": "BaB2O4", "space_group": "R3c", "property": "Seebeck coefficient against doping and temperature", "of": {"carriers": "electrons"}, "method": {"name": "Boltzmann equation at a constant relaxation time, on r²SCAN's bands with spin–orbit coupling", "program": "The DFT code and BoltzTraP2 26.3.1", "known_error": "In our only tests with gaps over 1 eV in r²SCAN, on three oxides and TiCoSb, whose gaps reach 2.2 eV, it fell short of all 14 measured coefficients, typically by a third. Our checks add no k-points between the lines that a note describes, so a value can occasionally be off by several times what they show, above all where many bands cross near an edge, as in a supercell."}, "notes": ["Each mass is that of one parabolic band with as many electrons and the same conductivity or Seebeck coefficient.", "The values without an axis are for grains of all orientations side by side.", "While one sign of carrier conducts, the coefficient depends on how the relaxation time changes with energy, and not on its length. The second set of values has scattering in proportion to the density of states, which in doped crystals missed measurements by more, nearly always falling short, and sometimes had the wrong sign.", "The highest power factor is sought among the dopings of 10¹⁷ to 10²¹ per cm³ that give the coefficient the carriers' own sign, and leave the Fermi level within 0.5 eV of the gap.", "Doping only moves the Fermi level in the static crystal's bands, which is crude at 10²¹ per cm³. Phonon drag and polarons are left out, and whether the crystal can be so doped or so heated isn't calculated.", "The remaining notes are on the crystal's structure and ground state.", "A real form can lie above another if it is made at high pressure or temperature. DFT can also misrank two forms, as r²SCAN puts rutile above anatase, and hcp Co above bcc.", "The gap in r²SCAN is typically 20 to 30% too narrow, by our tests."], "caution": "Some of these results are doubtful; see the notes after them.", "values": {"net_doping_per_cm3": [1e+18, 1e+19, 1e+20, 1e+21], "seebeck_coefficient_microvolt_per_K": {"300 K": [-412, -220, -73, null], "600 K": [-502, -306, -131, null], "900 K": [-556, -359, -174, null]}, "seebeck_coefficient_with_scattering_by_density_of_states_microvolt_per_K": {"300 K": [-366, -178, -46, null], "600 K": [-454, -259, -91, null], "900 K": [-504, -308, -126, null]}, "seebeck_coefficient_by_axis_microvolt_per_K": {"a": {"300 K": [-411, -220, -71, null], "600 K": [-500, -304, -128, null], "900 K": [-552, -355, -169, null]}, "c": {"300 K": [-413, -221, -74, null], "600 K": [-505, -309, -134, null], "900 K": [-560, -364, -179, null]}}, "conductivity_over_relaxation_time_1e18_per_ohm_m_s": {"300 K": [0.054, 0.54, 5.1, null], "600 K": [0.052, 0.52, 5.0, null], "900 K": [0.05, 0.5, 4.8, null]}, "conductivity_over_relaxation_time_by_axis_1e18_per_ohm_m_s": {"a": {"300 K": [0.044, 0.43, 4.1, null], "600 K": [0.042, 0.42, 4.0, null], "900 K": [0.04, 0.4, 3.8, null]}, "c": {"300 K": [0.074, 0.74, 7.2, null], "600 K": [0.073, 0.72, 7.1, null], "900 K": [0.071, 0.71, 6.9, null]}}, "fermi_level_above_the_conduction_band_bottom_eV": {"300 K": [-0.06, 0.01, 0.14, null], "600 K": [-0.17, -0.05, 0.12, null], "900 K": [-0.31, -0.13, 0.09, null]}, "conductivity_mass_in_electron_masses": {"300 K": [0.52, 0.53, 0.55, null], "600 K": [0.54, 0.54, 0.56, null], "900 K": [0.56, 0.56, 0.58, null]}, "seebeck_mass_in_electron_masses": {"300 K": [0.53, 0.53, 0.54, null], "600 K": [0.54, 0.54, 0.54, null], "900 K": [0.54, 0.54, 0.55, null]}, "highest_power_factor_over_relaxation_time_1e10_W_per_m_K2_s": {"300 K": 3.1, "600 K": 8.6, "900 K": 15}, "doping_at_that_power_factor_per_cm3": {"300 K": 3e+19, "600 K": 1e+20, "900 K": 2e+20}, "seebeck_coefficient_at_that_power_factor_microvolt_per_K": {"300 K": -131, "600 K": -133, "900 K": -142}, "gap_of_these_bands_eV": 5.46}, "structure": {"cell": {"a": 12.57, "c": 12.701}, "sites": [["Ba", "18b", 0.0032, 0.3601, 0], ["B", "18b", 0.1232, 0.0221, 0.1382], ["B", "18b", 0.1296, 0.0426, 0.8761], ["O", "18b", 0.0218, 0.1186, 0.6357], ["O", "18b", 0.0413, 0.1241, 0.3782], ["O", "18b", 0.1417, 0.4288, 0.8116], ["O", "18b", 0.1696, 0.4177, 0.5374]], "relaxed_in": "r²SCAN", "starting_structure": "a measured one from the Crystallography Open Database"}, "ground_state": {"method": "r²SCAN", "program": "dft", "energy_above_hull_meV_per_atom": 8, "magnetic_order": "none"}, "notes_on_the_results": {"notes": ["The bands have a gap of 5.46 eV, against a gap of 5.46 eV without spin–orbit coupling.", "Within 0.3 eV of their bottom, the conduction bands have minima at Γ (one valley).", "The sums count the calculated bands' states within 1.2 eV of the band edges, with BoltzTraP2's limit on the Fermi function's argument (fd._FD_XMAX) set to 60. For the second set, our script finds the mean squared velocity at each energy in bins of 0.005 meV, on up to eight randomly shifted k-meshes.", "BoltzTraP2 interpolated the bands from 211 k-points that symmetry leaves distinct, and misses further points near the edges by about 1 meV. The crystal's lattice planes lie up to 8.3 Å apart, so each k-point near a band edge was put on a line of 12 across the zone, at right angles to those planes. As a check, the sums were repeated with lines of half as many, with other random shifts. That changes the given tables of Seebeck coefficients and conductivities by 2% or less, with a coefficient's size taken as at least 86 μV/K and at most 500.", "A null Seebeck coefficient at one doping is where the Fermi level would lie over 0.5 eV beyond the gap, which wasn't calculated.", "The remaining notes are on the crystal's structure and ground state.", "The crystal lies 8 meV per atom above another structure of this formula, one from our own calculations in space group P2_1/c."]}, "run_times": {"this_property": ["r²SCAN+SOC single point with band energies, 3 runs (42 atoms, 3×3×3 k-mesh): from 29 s (bands at 11 k-points) to 2.2 min (bands at 58 k-points) on 16 vCPUs (AMD EPYC), summing to 3.5 min.", "r²SCAN+SOC single point with band energies, 2 runs (42 atoms, 3×3×3 k-mesh, bands at 86 k-points): 3.5 to 11 min each on 16 vCPUs (Intel Xeon).", "BoltzTraP2, band interpolation and Boltzmann transport, 2 runs (42 atoms, 52 bands): 83 s (129 irreducible k-points) and 1.8 min (211 irreducible k-points) on 4 vCPUs (AMD EPYC).", "BoltzTraP2, band interpolation and search for valleys (42 atoms, 52 bands, 45 irreducible k-points): 3 s on 4 vCPUs (AMD EPYC).", "Together these used 5.1 vCPU-hours."]}}